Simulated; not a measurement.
{"formula": "C16H28N2O4", "space_group": "P-1", "property": "spin–orbit splittings at the band edges", "method": {"name": "r²SCAN with spin–orbit coupling", "program": "dft", "known_error": "In our tests on 11 semiconductors with no atom heavier than tellurium, r²SCAN's split-off energies were typically 5% under the measured ones (in Carrier and Wei, arXiv:cond-mat/0403409), while its gaps are usually too narrow, and its spin splittings have had only one test against measurement (Sakano et al., arXiv:1205.3005)."}, "notes": ["The bands, and so the gap, were made self-consistent with spin–orbit coupling, with no atom moved.", "The crystal has an inversion, which with time reversal keeps every level twofold, so no band's spins are split.", "Coordinates of k are in the reciprocal axes of the conventional cell.", "The remaining notes are on the crystal's structure and ground state.", "In a crystal of molecules, the gap in r²SCAN+rVV10 was typically 35 to 45% narrower than by G₀W₀ in our tests."], "structure": {"cell": {"a": 6.816, "b": 7.242, "c": 9.404, "alpha": 105.78, "beta": 105.08, "gamma": 106.12}, "sites": [["C", "2i", 0.0197, 0.4028, 0.302], ["C", "2i", 0.0403, 0.9578, 0.7754], ["C", "2i", 0.0652, 0.8849, 0.2328], ["C", "2i", 0.2328, 0.2788, 0.4748], ["C", "2i", 0.3383, 0.1207, 0.4762], ["C", "2i", 0.4012, 0.5468, 0.1096], ["C", "2i", 0.4478, 0.6753, 0.0267], ["C", "2i", 0.4534, 0.3698, 0.084], ["H", "2i", 0.0475, 0.6116, 0.821], ["H", "2i", 0.0606, 0.271, 0.8207], ["H", "2i", 0.116, 0.6248, 0.654], ["H", "2i", 0.119, 0.9794, 0.8992], ["H", "2i", 0.1127, 0.2569, 0.5334], ["H", "2i", 0.1387, 0.5602, 0.3723], ["H", "2i", 0.1679, 0.9804, 0.723], ["H", "2i", 0.179, 0.895, 0.1685], ["H", "2i", 0.309, 0.2649, 0.2187], ["H", "2i", 0.3569, 0.4357, 0.5393], ["H", "2i", 0.323, 0.5838, 0.1944], ["H", "2i", 0.4143, 0.1326, 0.5972], ["H", "2i", 0.4114, 0.8149, 0.0485], ["H", "2i", 0.4653, 0.1466, 0.4237], ["O", "2i", 0.1799, 0.9154, 0.3925], ["O", "2i", 0.4119, 0.2391, 0.1614], ["N", "2i", 0.1247, 0.2537, 0.3098]], "relaxed_in": "r²SCAN+rVV10", "starting_structure": "a measured one from the Crystallography Open Database"}, "values": {"r²SCAN_gap_without_the_coupling_eV": 3.64, "r²SCAN_gap_with_the_coupling_eV": 3.64, "valence_top_at": "zone-boundary point k = (0.5, 0, 0)", "conduction_bottom_at": "zone-boundary point k = (0.5, 0, −0.5)", "valence_spin_splitting_meV": 0, "valence_spin_splitting_coefficient_α_eV_Å": 0, "conduction_spin_splitting_meV": 0, "conduction_spin_splitting_coefficient_α_eV_Å": 0}, "ground_state": {"method": "r²SCAN+rVV10", "program": "dft", "energy_above_hull_meV_per_atom": 166, "magnetic_order": "none"}, "notes_on_the_results": {"notes": ["Without the coupling, neither edge is a threefold level that lies clear of the other bands, so no split-off energy is given.", "The remaining notes are on the crystal's structure and ground state.", "Its volume ends 6% smaller than in the measured structure from which it began. The calculation leaves out thermal and zero-point expansion."]}, "run_times": {"this_property": ["r²SCAN single point, 2 runs (50 atoms): 13 s (36 k-points) and 13 s (120 k-points) on 16 vCPUs.", "r²SCAN single point with band energies, 2 runs (50 atoms, 36 k-points): 8 s (bands at 14 k-points) and 20 s (bands at 104 k-points) on 16 vCPUs (AMD EPYC).", "r²SCAN+SOC single point with band energies (50 atoms, 36 k-points, with a search for the band edges over many further k-points): 20 s on 16 vCPUs (AMD EPYC).", "Together these used 20 vCPU-minutes."]}}